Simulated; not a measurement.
{"property": "adsorption energy", "adsorbate": "Br", "adsorbate_name": "bromine atom", "adsorbate_formula": "Br", "surface": "a free monolayer of MoS₂", "series": ["Adsorption of single atoms on a free monolayer of MoS₂, changing the element"], "definition": "The energy of the slab with one adsorbate, less those of the relaxed clean slab and the free adsorbate, so that a negative one means binding. It has no zero-point, thermal or spin–orbit term.", "method": "Plane-wave PAW DFT, with a dipole correction and Gaussian smearing of 0.01 eV, extrapolated to none. r²SCAN+rVV10 relaxed the slabs at a cutoff of 570 eV with a shifted 2×2 mesh. rev-vdW-DF2, RPBE-D3, HSE06-D3 and ωB97M-V are self-consistent single points on those structures, at 510 eV (570 for ωB97M-V). D3 is the dftd3 library's, with zero damping for RPBE and Becke–Johnson damping for HSE06. The free adsorbate is in a box, at Γ. The DFT code's cutoffs are the middle of a smooth edge, and its single points have its search for lower electronic states. Its runs with the adsorbate are spin-polarised, with the total moment held.", "slab": "The sheet has the bulk crystal's lattice, and one atom is held so that it can't drift. Its cell has 32 S and 16 Mo, and one adsorbate on one side, which is 0.72 per nm².", "search": "The learned potential PET-MAD with D3 proposed poses from 64 starts and 8 further moves. DFT took a few steps in 4 trials, and went on to relax 1. The search didn't look for reactions with the surface or for sites beneath it, which may lie lower. Starts were put in contact, so a barrier may lie between the gas and a structure here.", "known_errors": "Against 9 measured energies of hydrocarbons, N₂ and CO on graphite or graphene, r²SCAN+rVV10 passed our check. It missed them by 0.01 eV on average (3% of their mean), and changes between like cases by 0.02 eV (7%). The other methods' errors in the energies were 6% in rev-vdW-DF2 and 6% in RPBE-D3. None of those adsorbates had Br, so this case counts as unchecked. In 76 adsorptions of molecules on silicon and, less often, its oxide and nitride, mostly weak ones, the mean differences from our values corrected to CCSD(T) were 8% (0.05 eV) for r²SCAN+rVV10, 10% for rev-vdW-DF2, 12% for ωB97M-V, 15% for RPBE-D3 and 17% for HSE06-D3. In 70 random cases, two searches that were at least as thorough as this one differed by over 0.05 eV in five (by up to 1.2 eV, or about 50%), and in a sixth only one of them found a minimum with the molecule whole. So a lower structure is missed in a few per cent or more. In 25 cases, 1.3 to 2 times the area moved the energy by 0.02 eV on average (1%), and 0.19 at most. In 27 cases on nine crystalline faces, a slab half as thick again moved it by 0.01 eV on average (1%) and 0.08 at most, but on rutile TiO₂(110) the thickness moved it by up to 0.3 eV (12%).", "adsorption_energy_eV": {"r²SCAN+rVV10": -0.72, "rev-vdW-DF2": -0.81, "RPBE-D3": -0.72, "HSE06-D3": -0.73, "ωB97M-V": -0.35}, "the_same_from_half_of_Br2_eV": {"r²SCAN+rVV10": 0.45, "rev-vdW-DF2": 0.43, "RPBE-D3": 0.4, "HSE06-D3": 0.43, "ωB97M-V": 0.67}, "in_r²SCAN+rVV10": {"geometry": {"about": "A bond here is a distance within 0.4 Å of the sum of two covalent radii, or 0.3 Å with H.", "binding": "It is bonded to 1 S of the surface.", "bonds_to_the_surface": {"adsorbate Br to surface S (which had bonds to 3 Mo)": {"ang": [2.59], "bond_index_ICOBI": [0.39]}}, "height_of_its_lowest_Br_over_the_outermost_S_ang": 2.54, "largest_move_in_the_slab_but_for_H_ang": {"S": 0.05}, "shortest_distance_to_its_periodic_images_ang": 12.69}, "parts_of_the_energy_eV": {"straining_the_slab": 0.01, "joining_the_two_in_those_shapes": -0.73}, "rVV10's_term_within_the_whole_eV": -0.15, "bader_charges_e": {"net_on_the_adsorbate's_atoms": -0.23, "at_its_closest_bonds_before_and_after": {"surface S (which had bonds to 3 Mo)": [-0.66, -0.56]}}, "shift_of_the_vacuum_level_on_adsorption_eV": 0.39, "moments_muB": {"free_adsorbate": 1.0, "clean_slab": 0.0, "slab_with_the_adsorbate": 1.0, "of_which_on_the_adsorbate_by_hirshfeld": 0.55, "largest_on_an_atom_of_the_slab": {"S": 0.18}}, "vibrations": {"about": "Harmonic and unscaled. The slab is fixed but for atoms bonded to the adsorbate (unless 6.5 or more times as heavy as their partner), so some modes are partly the slab's. The zero-point change is with all of it fixed. The adsorbed list has only modes with over 12% of their kinetic energy on the adsorbate. Modes against the surface are rough, and those under 100 cm⁻¹ aren't listed.", "rougher_modes_mostly_of_the_slab's_atom_that_also_stretch_the_bond": [{"largest_share_of_one_Br–S_bond's_stretching": 0.81, "share_of_kinetic_energy_on_the_adsorbate": 0.01}], "change_of_zero_point_energy_on_adsorption_eV": 0.01}, "structure": {"about": "In Å, from the slab's nearest atom, with z along the outward normal.", "cell_ang": [[12.693, 0.0, 0.0], [-6.346, 10.992, 0.0], [0.0, 0.0, 20.0]], "adsorbate": ["Br 0.02 -0.01 2.59"], "nearest_atoms_of_the_slab": ["S 0.00 0.00 0.00", "S 1.59 -2.75 0.05", "S 3.18 0.00 0.05", "S -1.59 -2.75 0.05", "S 1.59 2.75 0.05", "S -3.18 0.00 0.05", "S -1.59 2.75 0.05", "Mo 0.00 -1.84 -1.51", "Mo 1.59 0.92 -1.51", "Mo -1.59 0.92 -1.51"]}}, "orbital_levels_from_the_vacuum_eV": {"about": "A thin slab's edges differ from a thick crystal's, and may be those of either face. An empty level within 1.2 eV of the vacuum is left out.", "r²SCAN+rVV10": {"clean_slab_over_the_whole_zone": {"highest_filled": -6.16, "lowest_empty": -4.4}, "free_adsorbate": {"highest_filled": -7.73, "lowest_empty": -6.78}, "clean_slab_on_the_mesh": {"highest_filled": -6.19, "lowest_empty": -4.34}, "with_the_adsorbate_on_the_mesh": {"highest_filled": -6.29, "lowest_empty": -5.47, "shares_of_those_on_the_adsorbate": [0.31, 0.46]}}, "HSE06": {"clean_slab_over_the_whole_zone": {"highest_filled": -6.38, "lowest_empty": -4.23}, "free_adsorbate": {"highest_filled": -8.35, "lowest_empty": -6.3}, "clean_slab_on_the_mesh": {"highest_filled": -6.44, "lowest_empty": -4.16}, "with_the_adsorbate_on_the_mesh": {"highest_filled": -6.58, "lowest_empty": -5.17, "shares_of_those_on_the_adsorbate": [0.22, 0.48]}}}, "runs_below": "They are those on the slab with its adsorbate, and any that ran out of memory. The references' had like inputs, and are left out with their warnings. The first steps were stopped after six on purpose, which the DFT code can call a failure.", "run_times": ["search for poses with the learned potential PET-MAD-S 1.6.0 and D3 (49 atoms): 128 s on 16 vCPUs (AMD EPYC).", "r²SCAN+rVV10 first steps from several poses in the DFT code (49 atoms): 840 s on 8 vCPUs (AMD EPYC).", "r²SCAN+rVV10 forces at displaced structures, for vibrations, in the DFT code (49 atoms): 571 s on 8 vCPUs (AMD EPYC).", "r²SCAN+rVV10 single point (49 atoms): 299 s on 8 vCPUs (AMD EPYC).", "rev-vdW-DF2 and RPBE single points (49 atoms): 327 s on 8 vCPUs (Intel Xeon).", "run in the DFT code that needed more memory, 2 runs: 1,575 to 3,458 s each on 8 vCPUs (Intel Xeon).", "HSE06 single point (49 atoms): 888 s on 16 vCPUs (Intel Xeon).", "ωB97M-V single point (49 atoms): 5,637 s on 16 vCPUs (Intel Xeon)."]}